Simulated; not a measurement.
{"formula": "GaN", "space_group": "P6_3mc", "property": "point defect", "of": {"defect": "Mo on Ga's site"}, "method": {"name": "r²SCAN supercell at one k-point, searched from several starting structures in PBEsol, corrected for its size, and set against HSE06's band edges, with the energies of the states that are stable or nearly so from a larger supercell of 140 atoms", "program": "VASP 6.6.1, with our DFT code for the band edges and the permittivity, and pydefect 0.10.1 for the correction", "known_error": "Twenty-nine levels of Ti to Cu, nearly all in tetrahedral semiconductors, were 0.2 eV from measured ones on average, but both in gaps of over 3.5 eV were 0.8 too high; formation energies were 0.5 eV off for Schottky and Frenkel pairs, nearly all in halides, and a like calculation of neutral oxygen vacancies was 0.8 eV off; those tests had no larger supercell and no 4d or 5d guest."}, "notes": ["Charges from +3 to −1 were calculated, in a supercell of 72 atoms whose images lie 9.5 Å apart. There, at one mean-value k-point, away from Γ, VASP relaxed 20 defect structures with PBEsol, and then, with r²SCAN, the best at each charge that the defect held. A relaxation stops, often at its first step in the second functional, once it is predicted to gain under 4 meV more in the first or 8 meV in the second, and that gain is counted. One that runs out of steps may have up to 50 meV left. The size correction (after Kumagai and Oba) uses a static permittivity of 9.6 to 10.6 by axis.", "The remaining notes are on the crystal's structure and ground state.", "The gap in r²SCAN is typically 20 to 30% too narrow, by our tests."], "caution": "Some of these results are doubtful; see the notes after them.", "values": {"host_band_gap_eV": 3.2, "stable_charges": [3, 2, 1, 0], "further_charges_may_be_stable": true, "transition_levels": [{"charges": "+3/+2", "above_valence_band_eV": 1.01, "below_conduction_band_eV": 2.19}, {"charges": "+2/+1", "above_valence_band_eV": 1.4, "below_conduction_band_eV": 1.8}, {"charges": "+1/0", "above_valence_band_eV": null, "below_conduction_band_eV": null}], "formation_energy_with_fermi_level_at_valence_band_top_eV": {"+3": -2.24, "+2": -1.24, "+1": 0.16, "0": null}, "formation_energy_with_fermi_level_in_mid_gap_eV": 1.76, "growth_for_these_energies": {"favours_the_defect": "most", "chemical_potentials_from_elements_at_0_K_eV": {"Mo": -0.16, "Ga": -0.28}, "in_equilibrium_with": ["N₂ gas at 1000 K and 1 bar", "solid Mo₃Ga from the Materials Project"]}, "unpaired_electrons": {"+3": 0, "+2": 1, "+1": 2}, "capture_of_a_carrier": {"charge_before": 2, "captures": "electron", "zero_phonon_line_eV": 1.8, "relaxation_energy_eV": 0.51, "mean_phonon_energy_meV": 79, "huang_rhys_factor": 6.5, "classical_barrier_to_nonradiative_capture_eV": 0.81, "emission_peak_if_radiative_eV": 1.29, "emission_width_at_300_K_eV": 0.5}}, "structure": {"cell": {"a": 3.183, "c": 5.183}, "sites": [["Ga", "2b", "1/3", "2/3", 0], ["N", "2b", "1/3", "2/3", 0.3768]], "relaxed_in": "r²SCAN", "starting_structure": "a calculated one from the Materials Project"}, "ground_state": {"method": "r²SCAN", "program": "our DFT code", "energy_above_hull_meV_per_atom": 0, "magnetic_order": "none"}, "notes_on_the_results": {"notes": ["Aligned by the mean electrostatic potential, HSE06's valence-band top lies 0.56 eV below r²SCAN's, and its conduction-band bottom 0.30 eV above r²SCAN's, whose gap is 2.34 eV with the supercell's settings. Unless it is said below, a deep level stays put while those edges move, so its depth changes by that edge's shift.", "With r²SCAN, VASP also relaxed the states that are stable or nearly so in a larger supercell, of 140 atoms whose images lie 12.2 Å apart, and corrected them likewise. That changed their energies by −0.04 eV at +3, +0.10 eV at +2, +0.09 eV at +1 and +0.11 eV at 0. The results include those changes, while the structures, the relaxation that follows a capture and any other state's energy are the first cell's. Counting from the valence-band top, the first cell alone gave (+3/+2) at 0.86 eV; (+2/+1) at 1.41 eV; (+1/0) not settled. A still larger cell might move (+3/+2) by up to as much again, either way.", "The level (+1/0) isn't given: a further electron may well be held like the one before it, but this method can't show how deeply. It isn't known whether the defect can turn negative.", "At a charge of +3, it has 4 N at 1.88 Å, where Ga had 4 N at 1.95 Å. At a charge of +2, with one unpaired electron and 84% of the atoms' spin on one Mo, it has 4 N at 1.92 to 1.95 Å, where Ga had 4 N at 1.95 Å. At a charge of +1, with two unpaired electrons and 87% of the atoms' spin on one Mo, it has 4 N at 1.98 to 2.03 Å, where Ga had 4 N at 1.95 Å.", "At a charge of +2 the defect can capture an electron from the conduction-band bottom, which frees 1.80 eV. The atoms then move, by 1.0 amu^½ Å in mass-weighted distance, and give 0.51 eV to phonons, so the emission peaks at 1.29 eV. Of that relaxation, 0.16 eV is the correction for the cell's size, mostly for the ions' polarisation beyond it. The motion and its forces are only those within the cell. By the forces that set off that motion, the phonons' mean energy is 79 meV, and so the Huang–Rhys factor is 6.5. That makes the band 0.48 eV wide at half its height in the cold, and 0.50 eV at 300 K. The two states' parabolas cross 0.81 eV up, which is the classical barrier to capture without light. Any error in HSE06's gap passes into these energies. Stiff modes rule the phonons' mean energy, so the Huang–Rhys factor is a lower bound. This isn't the light of a transition within Mo's own d or f shells, which wasn't calculated. In our tests in GaN, this method's emission peaks were 0.15 to 0.9 eV too low.", "Where Mo has a partly filled d or f shell, its levels are less sure, since r²SCAN misplaces such a shell. At a charge of −1 a state with two unpaired electrons lay lowest in PBEsol, but had some of its charge in a band. So the one that was kept, with no unpaired electrons, may be an excited state, and that charge more stable than it seems.", "These further numbers aren't settled. By r²SCAN's own states, at +3, +2, +1, 0 and −1, (+1/0) lies 0.27 eV inside the conduction band.", "These numbers aren't settled, and are only for information. With the Fermi level at the valence-band top, the formation energy came out at 3.33 eV or less at a charge of 0. A bound isn't a run's energy, but that of the next charge with a weakly bound carrier added.", "With the Fermi level at the valence-band top, the formation energy is 7.80 eV at a charge of −1. By these runs that charge is never stable, and in a larger cell the defect may not keep it.", "N₂ is taken as no richer than at 1000 K and 1 bar, and all else is at 0 K. With the Fermi level less than 0.75 eV above the valence-band top its energy is below zero, so it would form until it had pushed the Fermi level back.", "The size correction reaches 2.1 eV in the first supercell, so the energy at a charge of +3 is less sure. Each charge's spin was chosen at a k-point that splits degenerate levels, and in PBEsol unless another came close there, so a higher one may be the true one. Only the nearest neighbours are listed, so longer bonds may be left out. HSE06 often makes so wide a gap too narrow, by a few tenths of an eV or, in the widest, by over 2 eV, so levels may lie further from one edge or both than is given, and one just inside the true gap may be missed. The edges' error also passes into the formation energies of charged states, and of those with a shallow or localised carrier.", "The functionals r²SCAN, HSE06 and DD-RSH-CAM agree that this defect can turn positive (a donor level), and that it is stable at a charge of +3, +2, +1 and 0. A level counts here however deep it is, and needn't dope the crystal. Further charges may be stable in each. Of the levels that can be compared, (+3/+2) differs most: r²SCAN, HSE06 and DD-RSH-CAM put it 32%, 29% and 34% of the way up their gaps, and differ by 5% of the gap. Levels that aren't settled in r²SCAN, HSE06 or DD-RSH-CAM are left out of this comparison, and the functionals may differ more on those. These results aren't independent: each hybrid starts from r²SCAN's structures and spins and tries no other charge, and r²SCAN takes HSE06's band edges.", "Across a series of dopants on Ga's site in this crystal, r²SCAN, HSE06 and DD-RSH-CAM mostly agree on the trend of the levels that all three give as values. Among 13 dopants, 24 pairs of those levels have the same charges and lie at least 5% of the gap apart in some functional, and all three put 23 of these pairs in the same order. That leaves out any level that one of them doesn't settle, on which they may agree less. On whether a dopant can turn positive, negative, both or neither anywhere in the gap, they agree for 11 of the 13 whose stable charges all three give."]}, "run_times": {"this_property": ["Our DFT code, r²SCAN single point (4 atoms, 245 k-points): 5 s on 4 vCPUs (AMD EPYC).", "Our DFT code, HSE06 single point (4 atoms, 245 k-points): 9 s on 16 vCPUs (AMD EPYC).", "Our DFT code, r²SCAN single point with band energies (4 atoms, 486 k-points, bands at 4 k-points): 3 s on 4 vCPUs (AMD EPYC).", "Our DFT code, r²SCAN DFPT Γ-point phonons, permittivity and Born charges with their ground state (4 atoms, 486 k-points, further k-points of its own for the field's response): 17 s on 4 vCPUs (AMD EPYC).", "pydefect, finite-size charge corrections, 27 runs: 2 to 3 s each on 4 vCPUs, summing to 61 s.", "Its runs, timed or not, include those on the perfect crystal, and any on an element, but not those behind its hull of competing phases."]}}